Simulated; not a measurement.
{"formula": "Ba2YIrO6", "space_group": "Fm-3m", "property": "optical response and colour of a metal", "method": {"name": "r²SCAN", "program": "dft", "known_error": "In our tests on 21 metals, its reflectance near 633 nm missed the measured one by 4 percentage points in the median, but by 19 to 28 in copper, TiN and AuAl₂, and in an earlier test by 38 in VN."}, "notes": ["The spectrum is that of independent particles, without local fields or spin–orbit coupling. The free electrons' damping isn't calculated, but taken as 0.1 eV. The transitions between bands are smeared by 0.1 eV, and their lifetimes, which would smooth peaks and dips, are left out.", "A reflectance is a flat surface's at normal incidence, and the colour is that of its mirror reflection in daylight. They and ε are means over polarisations. The film is free-standing and has that mean ε, and the sunlight is AM1.5G. The sphere is far smaller than the wavelength, and a value for a range is a mean over photon energy.", "These are the figures of the magnetic order that is given, and can change much with that order. The plasma energy and colour can be far off if the moments are false.", "The lowest plasmon is taken as the first energy at which ε₁ rises through zero with an ε₂ under 2, or under 5 if that zero is sharp. The strongest peak of energy loss can lie far higher.", "The remaining notes are on the crystal's structure and ground state.", "Without a U, r²SCAN can turn an insulating oxide or halide with moments into a metal.", "The magnetic orders were compared without spin–orbit coupling, which is strong on Ir, and can change which is lowest.", "r²SCAN can give a metal moments that are too large, or that the real one lacks, and can choose the wrong order."], "caution": "The crystal's structure or ground state is in some doubt; see the notes after the results.", "values": {"unscreened_plasma_energy_of_free_electrons_eV": 1.86, "lowest_plasmon_eV": 0.98, "interband_onset_eV": null, "width_of_clear_window_above_plasmon_eV": 1.23, "reflectance_percent": {"450 nm": 24, "550 nm": 19, "633 nm": 16, "650 nm": 15}, "permittivity_at_633_nm": {"ε1": 5.3, "ε2": 0.38}, "interband_ε2": {"0.5 eV": 1.9, "0.75 eV": 0.31, "1 eV": 0.05, "1.25 eV": 0.0, "1.5 eV": 0.0, "2 eV": 0.45, "3 eV": 2.1, "5 eV": 0.3}, "colour_CIELAB": {"L*": 51, "a*": -5, "b*": -7, "C*": 9}, "sunlight_absorbed_by_an_opaque_piece_percent": 79, "daylight_through_a_10_nm_film_percent": 81, "absorption_of_a_small_sphere_in_water_um2_per_um3": {"400 to 700 nm": 9.4, "700 to 1350 nm": 1.1}, "mean_interband_ε2_from_800_to_2500_nm": 0.26}, "structure": {"cell": {"a": 8.355}, "sites": [["Ba", "8c", 0.25, 0.25, 0.25], ["Y", "4a", 0, 0, 0], ["Ir", "4b", 0.5, 0.5, 0.5], ["O", "24e", 0.2649, 0, 0]], "relaxed_in": "r²SCAN", "starting_structure": "a calculated one from the Materials Project"}, "ground_state": {"method": "r²SCAN", "program": "dft", "energy_above_hull_meV_per_atom": 0, "magnetic_order": "ferromagnetic"}, "notes_on_the_results": {"notes": ["With the transitions between bands, the lowest plasmon lies at 0.98 eV, where the mean ε₁ rises through zero and ε₂, with the free electrons' part, is 0.43.", "Up to 8 eV, the mean ε₂ of the transitions between bands has local peaks of 5.6 at 2.7 eV, 0.48 at 4.4 eV, 5.8 at 6.3 eV and 8.1 at 7.6 eV. It is already over 1 at 0.3 eV, the lowest energy that is looked at, so no onset is given. But it falls under 1 higher up. Counting only energies below 5 eV, it stays there longest from 0.59 eV, and that stretch ends at 2.21 eV. It stays under 1 from the plasmon up to 2.21 eV, which is a clear window of 1.23 eV.", "Between 0.5 and 5 eV, a small sphere of it in water absorbs with its most prominent peak at 0.77 eV, where its cross-section for each volume is 80 μm² per μm³ and ε is −3.4 + 1.0i. The sphere's plasmon needs ε₁ near −3.5 and a small ε₂.", "The remaining notes are on the crystal's structure and ground state.", "The Ir ions lie on a symmetry axis and, by a rough count from the net moment, may have their d level partly filled. Uniform strains that split it led to no clearly lower state, but no run started from a Jahn–Teller distortion that alternates from ion to ion. So r²SCAN could have missed a gap that needs such a distortion, or an order of the orbitals or charges.", "By the formula's charges, its Ir has four 5d electrons, and in an octahedron spin–orbit coupling usually leaves such an ion with no moment (J = 0). So the real crystal may well have no moments on Ir, and no order of them. In our tests K₂OsBr₆ and Ba₂YIrO₆ kept their moments even with the coupling, though both are really non-magnetic (Warzanowski et al., doi:10.1103/PhysRevB.108.125120, 2023; and Hammerath et al., arXiv:1707.06027, 2017)."]}, "run_times": {"this_property": ["r²SCAN single point with independent-particle optics (10 atoms, 1,024 k-points, 66 empty bands, spin-polarised): 33 min on 4 vCPUs (AMD EPYC)."]}}